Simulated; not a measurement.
{"material": "amorphous Zn₇₀Sn₂₁W₉ oxide", "family": "amorphous oxide semiconductors", "design": {"base": "Zn", "second": "W", "second_percent": 9, "third": "Sn", "third_percent": 21, "fourth": null, "fourth_percent": 0}, "nominal_atomic_percent": {"O": 58.16, "Sn": 8.79, "W": 3.77, "Zn": 29.29}, "method": "One cell of this glass, which learned potentials quenched from the melt and DFT then relaxed. One cell's values scatter about the glass's. Springs kept the hot anions from pairing. So fast a quench leaves more disorder than a real glass has, and the composition may really crystallise or unmix. VASP then calculated the cells in r²SCAN+rVV10 at one k-point, without spin. A cell counts as relaxed if no force is over 0.15 eV/Å. A learned potential proposes how the ions follow a strain or a field, and directions in which it slides are pinned. That can leave one cell's modulus a fifth too high. The moduli are Voigt's averages, an upper bound. Neighbours are counted within 1.32 times the cation's usual distance to its three nearest anions, and their means are over the cations. The mean bond length averages each kind of bond's median. The formation energy is from the elements' crystals and molecules, whose runs had their own cutoff and k-meshes, with no correction. The electrons' responses are plain r²SCAN's. The spectrum is of independent electrons on a finer mesh, with the empty bands raised by HSE06's shift. Tauc's line is fitted where α is 30,000 to 200,000 per cm, and no gap is given where it ends well below the cells' lowest transitions. The index is at 633 nm, from ε∞ in a finite field, with that spectrum's dispersion.", "check_against_measurements": {"summary": "Against measurements on dense films and bulk glasses of oxides and oxynitrides, this method's mean error, and its root-mean-square error in a change, were: density 1% low and 5% (45 cases); Young's modulus 18% low and 21% (29 cases); index 1% high and 3% (34 cases); dielectric constant κ 3% low and 37% (76 cases); Tauc gap 13% low and 23% (31 cases, and 1 with no value). Over amorphous materials of all sorts, they were 1% high and 2% for 50 bond lengths, and 1% high and 13% for 53 coordination numbers. No formation energy or thermal conductivity was compared.", "properties": {"density": {"bar": "met", "least_change_taken_as_resolved": "12%"}, "Young's modulus": {"bar": "missed, with an error in a change of 21% (23% among films), against a bar of 11% and 64% for predicting no change", "least_change_taken_as_resolved": "26%"}, "refractive index": {"bar": "missed, with an error in a change of 4.1% among films, against a bar of 3.5% and 19% for predicting no change", "least_change_taken_as_resolved": "7%"}, "dielectric constant κ": {"bar": "missed, with an error in a change of 37% (45% among films), against a bar of 15% and 90% for predicting no change", "least_change_taken_as_resolved": "57%"}, "mean bond length": {"bar": "missed, with an error in a change of 2.7% among films, against a bar of 2% and 22% for predicting no change", "least_change_taken_as_resolved": "4%"}, "mean coordination number": {"bar": "missed, with an error in a change of 13% (15% among films), against a bar of 10% and 69% for predicting no change", "least_change_taken_as_resolved": "17%"}}}, "atoms_in_the_cell": {"O": 60, "Sn": 9, "W": 4, "Zn": 30}, "density_g_per_cm3": 6.124, "youngs_modulus_gpa": 95.786, "mean_coordination": 4.744, "mean_bond_length_angstrom": 2.01, "formation_energy_ev_per_atom": -1.716, "bulk_modulus_gpa": 95.432, "shear_modulus_gpa": 35.936, "failures": [], "structure_from_the_learned_potential": {"cubic_cell_side_angstrom": 10.898, "positions_angstrom": {"O": [[8.067, 0.896, 0.72], [7.126, 6.332, 5.033], [2.834, 0.194, 2.624], [6.186, 7.093, 10.649], [6.793, 3.328, 0.682], [4.714, 8.744, 8.649], [7.44, 3.748, 8.568], [4.099, 3.723, 9.034], [7.826, 7.916, 8.243], [9.591, 9.894, 4.964], [1.159, 0.032, 6.597], [5.095, 0.257, 7.274], [8.567, 4.117, 5.242], [6.789, 9.67, 9.78], [2.168, 6.119, 2.622], [1.023, 2.598, 8.66], [3.745, 8.371, 2.204], [0.665, 1.794, 4.117], [9.358, 9.179, 10.623], [1.531, 7.988, 4.905], [7.887, 5.598, 2.143], [9.85, 7.112, 4.239], [0.168, 9.766, 2.336], [10.637, 4.581, 3.318], [1.351, 4.901, 5.358], [7.848, 8.827, 2.36], [8.995, 10.832, 7.298], [2.946, 6.816, 10.648], [4.462, 10.114, 0.108], [5.241, 3.803, 6.125], [2.51, 2.803, 6.527], [3.838, 6.093, 5.414], [6.004, 3.114, 3.324], [7.375, 1.672, 6.295], [10.478, 8.267, 7.326], [4.489, 8.443, 5.386], [2.061, 8.107, 7.968], [3.657, 2.19, 1.1], [1.854, 9.591, 0.191], [1.529, 4.31, 0.207], [9.046, 3.075, 2.466], [4.096, 1.068, 4.947], [5.925, 1.656, 9.644], [5.654, 6.326, 7.907], [3.097, 0.524, 9.138], [5.828, 0.48, 2.576], [0.686, 1.271, 0.676], [4.372, 4.791, 0.806], [10.228, 2.58, 6.5], [9.577, 4.093, 0.101], [3.2, 3.39, 3.556], [9.549, 2.015, 9.377], [5.441, 6.378, 2.779], [10.47, 6.299, 1.529], [8.617, 1.225, 4.102], [10.231, 5.678, 7.2], [1.795, 5.483, 8.1], [0.078, 6.912, 9.804], [6.841, 10.022, 5.227], [0.142, 10.496, 9.056]], "Sn": [[7.724, 2.407, 10.116], [0.253, 2.86, 10.502], [4.294, 1.733, 3.004], [10.655, 1.081, 7.819], [9.913, 2.86, 4.331], [0.766, 6.285, 4.026], [7.772, 9.839, 0.634], [3.292, 4.212, 5.364], [5.116, 10.804, 9.219]], "W": [[6.227, 7.716, 8.999], [0.502, 6.849, 8.13], [9.441, 4.838, 1.788], [8.217, 0.138, 5.56]], "Zn": [[2.789, 0.527, 0.392], [0.033, 10.19, 0.172], [2.924, 7.73, 6.289], [5.964, 4.61, 1.975], [7.115, 7.213, 3.198], [4.491, 6.75, 1.053], [9.323, 9.241, 8.658], [2.106, 1.238, 5.348], [3.871, 7.163, 3.704], [1.901, 10.045, 8.357], [0.748, 4.016, 7.053], [4.846, 10.245, 5.576], [5.668, 4.319, 8.071], [6.66, 4.324, 4.721], [0.848, 0.722, 2.585], [8.391, 3.262, 7.025], [2.01, 9.189, 2.171], [5.412, 1.884, 6.345], [8.97, 6.116, 5.699], [2.966, 5.098, 9.743], [0.325, 9.258, 5.776], [3.269, 8.636, 10.258], [1.294, 6.401, 0.68], [4.902, 3.054, 10.786], [9.654, 8.852, 3.252], [7.333, 1.893, 2.329], [4.75, 9.945, 2.048], [5.605, 6.946, 5.97], [3.005, 2.276, 8.346], [2.796, 4.18, 1.793]]}}, "structure_relaxed_by_dft": {"cubic_cell_side_angstrom": 10.861, "positions_angstrom": {"O": [[8.049, 0.889, 0.712], [7.102, 6.332, 5.042], [2.827, 0.187, 2.642], [6.18, 7.074, 10.64], [6.769, 3.325, 0.678], [4.699, 8.71, 8.619], [7.43, 3.756, 8.542], [4.087, 3.699, 8.993], [7.816, 7.853, 8.201], [9.566, 9.873, 4.938], [1.17, 0.024, 6.576], [5.077, 0.26, 7.246], [8.536, 4.111, 5.207], [6.79, 9.634, 9.704], [2.174, 6.1, 2.61], [1.016, 2.579, 8.634], [3.751, 8.332, 2.194], [0.661, 1.789, 4.098], [9.321, 9.118, 10.597], [1.537, 7.976, 4.834], [7.857, 5.593, 2.138], [9.802, 7.096, 4.237], [0.163, 9.717, 2.323], [10.617, 4.559, 3.285], [1.334, 4.909, 5.35], [7.785, 8.809, 2.355], [8.955, 10.782, 7.277], [2.936, 6.8, 10.604], [4.494, 10.087, 0.128], [5.224, 3.802, 6.102], [2.487, 2.789, 6.505], [3.82, 6.076, 5.428], [5.981, 3.106, 3.315], [7.356, 1.664, 6.281], [10.446, 8.223, 7.282], [4.464, 8.419, 5.353], [2.052, 8.067, 7.934], [3.642, 2.181, 1.094], [1.868, 9.559, 0.192], [1.511, 4.301, 0.211], [9.029, 3.07, 2.424], [4.089, 1.078, 4.934], [5.925, 1.649, 9.598], [5.608, 6.299, 7.904], [3.092, 0.516, 9.128], [5.821, 0.481, 2.585], [0.689, 1.26, 0.677], [4.352, 4.779, 0.784], [10.185, 2.555, 6.466], [9.538, 4.112, 0.065], [3.187, 3.391, 3.545], [9.519, 1.988, 9.354], [5.419, 6.327, 2.804], [10.432, 6.325, 1.556], [8.567, 1.227, 4.063], [10.175, 5.638, 7.201], [1.789, 5.453, 8.084], [0.077, 6.898, 9.792], [6.814, 9.96, 5.2], [0.142, 10.444, 9.027]], "Sn": [[7.71, 2.414, 10.086], [0.246, 2.852, 10.47], [4.286, 1.738, 2.994], [10.614, 1.065, 7.789], [9.875, 2.853, 4.305], [0.746, 6.267, 3.989], [7.734, 9.803, 0.621], [3.27, 4.201, 5.355], [5.107, 10.766, 9.184]], "W": [[6.22, 7.681, 8.978], [0.502, 6.818, 8.108], [9.41, 4.837, 1.766], [8.18, 0.134, 5.532]], "Zn": [[2.775, 0.527, 0.392], [0.034, 10.127, 0.173], [2.903, 7.704, 6.258], [5.943, 4.598, 1.962], [7.081, 7.199, 3.208], [4.476, 6.731, 1.059], [9.281, 9.207, 8.624], [2.105, 1.222, 5.316], [3.83, 7.111, 3.695], [1.905, 10.002, 8.333], [0.73, 3.992, 7.03], [4.816, 10.214, 5.552], [5.654, 4.303, 8.041], [6.628, 4.338, 4.696], [0.838, 0.708, 2.578], [8.368, 3.273, 6.994], [2.013, 9.145, 2.178], [5.398, 1.888, 6.323], [8.932, 6.115, 5.715], [2.986, 5.085, 9.717], [0.332, 9.228, 5.737], [3.294, 8.61, 10.231], [1.269, 6.398, 0.649], [4.888, 3.038, 10.741], [9.596, 8.817, 3.231], [7.324, 1.868, 2.343], [4.752, 9.904, 2.069], [5.576, 6.938, 5.969], [2.993, 2.259, 8.311], [2.773, 4.183, 1.791]]}}, "run_times": ["melt and quench on the learned potential PET-MAD-S 1.6 (with VASP's single points, to correct its pressure), 6 runs (97 to 103 atoms): 4,508 to 7,364 s each on 16 vCPUs (AMD EPYC, Intel Xeon).", "r²SCAN+rVV10 relaxation in VASP, 6 runs (97 to 103 atoms): 1,300 to 13,058 s each on 16 vCPUs (AMD EPYC, Intel Xeon).", "r²SCAN response to a field in VASP, 4 runs (97 to 103 atoms): 3,301 to 4,016 s each on 16 vCPUs (AMD EPYC).", "r²SCAN+rVV10 force constants in VASP, 4 runs (97 to 103 atoms): 1,924 to 3,524 s each on 16 vCPUs (AMD EPYC, Intel Xeon).", "r²SCAN+rVV10 elastic constants in VASP, 6 runs (97 to 103 atoms): 2,779 to 3,590 s each on 16 vCPUs (AMD EPYC, Intel Xeon).", "HSE06 levels in VASP, 4 runs (97 to 103 atoms): 303 to 438 s each on 16 vCPUs (AMD EPYC, Intel Xeon).", "r²SCAN optical spectrum in VASP, 4 runs (97 to 103 atoms): 1,454 to 4,288 s each on 16 vCPUs (AMD EPYC)."]}